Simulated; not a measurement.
{"formula": "DyTmCu2O4", "space_group": "P-3m1", "property": "effective masses", "method": {"name": "r²SCAN without spin–orbit coupling or phonons, as the bare bands' conductivity masses, averaged over each edge's carriers at 300 K", "program": "Our DFT code and BoltzTraP2 26.3.1"}, "notes": ["A carrier's mass is the harmonic mean over directions.", "The distance to the next band is the least at one k-point, among the states within 0.1 eV of the edge.", "Real 4f levels, which are left out, can lie within the gap, and then take the place of a band edge.", "The remaining notes are on the crystal's structure and ground state.", "Dy and Tm are calculated as trivalent, with their 4f electrons held in the core, so those moments and levels are left out. Their PAW files are pslibrary's, regenerated with an added f projector that was set by agreement with VASP.", "r²SCAN binds monovalent Cu in oxides too weakly against divalent Cu and the metal, by about 0.1 eV for each Cu atom in our test against measurement. So it makes Cu₂O unstable against CuO and Cu, though the real one is stable. Tm's empty 4f level may really lie below the conduction band, and narrow the gap.", "r²SCAN puts Cu's and Ag's filled d levels too high, so such a compound's gap is typically 0.8 to 1.5 eV too narrow, and can close."], "caution": "Some of these results are doubtful; see the notes after them.", "values": {"electron_mass_mₑ": 0.77, "electron_masses_by_direction_mₑ": {"in the ab plane": 0.88, "along c": 0.61}, "electron_density_of_states_mass_mₑ": 1.0, "effective_density_of_conduction_states_at_300_K_per_cm3": 2.5e+19, "conduction_bottom_at": "Γ", "distance_to_the_next_conduction_band_eV": 0.62, "hole_mass_mₑ": 3.4, "hole_masses_by_direction_mₑ": {"in the ab plane": 2.5, "along c": 12}, "hole_density_of_states_mass_mₑ": 14, "effective_density_of_valence_states_at_300_K_per_cm3": 1.2e+21, "valence_top_at": "H", "distance_to_the_next_valence_band_eV": 0.0}, "structure": {"cell": {"a": 3.487, "c": 11.332}, "sites": [["Dy", "1a", 0, 0, 0], ["Tm", "1b", 0, 0, 0.5], ["Cu", "2d", "1/3", "2/3", 0.252], ["O", "2d", "1/3", "2/3", 0.0923], ["O", "2d", "1/3", "2/3", 0.4118]], "relaxed_in": "r²SCAN", "starting_structure": "a calculated one from the Open Quantum Materials Database"}, "ground_state": {"method": "r²SCAN", "program": "our DFT code", "energy_above_hull_meV_per_atom": 28, "magnetic_order_without_4f_moments": "none"}, "notes_on_the_results": {"notes": ["Two bands meet at the valence top, to within 5 meV.", "HSE06 puts the conduction bottom at M, so the electrons' masses may differ from these."], "on_the_method": {"known_error": "We have no test on bands as narrow as its holes', whose masses depend strongly on the functional, and whose real carriers often hop as small polarons."}}, "run_times": {"this_property": ["Our DFT code, r²SCAN single point with band energies, 2 runs (8 atoms, 98 k-points): 5 s (bands at 1 k-point) and 8 s (bands at 69 k-points) on 4 vCPUs (Intel Xeon).", "Our DFT code, r²SCAN single point with band energies, 4 runs (8 atoms, 98 k-points): from 3 s (bands at 287 k-points) to 7 s (bands at 320 k-points) on 16 vCPUs, summing to 23 s.", "BoltzTraP2, band interpolation and Boltzmann transport (8 atoms, 6 bands, 568 irreducible k-points): 10 s on 4 vCPUs (AMD EPYC).", "Together these used 7.7 vCPU-minutes."]}}